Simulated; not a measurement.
{"formula": "LiInSe2", "space_group": "I-42d", "property": "infrared spectrum", "method": {"name": "r²SCAN+rVV10, from the harmonic vibrations at Γ and the Born charges, with the response to a field in r²SCAN", "program": "dft", "known_error": "In our tests of r²SCAN on 200 measured infrared and Raman lines of 41 crystals, half of the frequencies were within 1.6% and nine in ten within 7%, soft ones worst, but no intensity was compared with a measurement."}, "notes": ["By symmetry, the optical modes are A1 + 3B1, seen in Raman spectra alone; 3B2 + 6E, seen in both Raman and infrared spectra; and 2A2, seen in neither.", "Only a few kinds of bond are examined in naming a mode's motion, so it may also stretch others.", "The lines are at their harmonic, transverse frequencies. Stability away from Γ wasn't calculated. Intensities are areas, averaged over directions and for a mole of the formula as it's written. A relative one has the largest as 100, and is null where symmetry forbids the line. Brackets give the direction of the field that is absorbed. Only the main shares of the kinetic energy are given.", "The remaining notes are on the crystal's structure and ground state.", "The gap in r²SCAN+rVV10 is typically 20 to 30% too narrow, by our tests."], "structure": {"cell": {"a": 5.948, "c": 11.687}, "sites": [["Li", "4a", 0, 0, 0], ["In", "4b", 0, 0, 0.5], ["Se", "8d", 0.241, 0.25, 0.125]], "relaxed_in": "r²SCAN+rVV10", "starting_structure": "a calculated one from the Materials Project"}, "values": {"infrared_active_lines": 9, "strongest_line_cm-1": 340, "its_intensity_km_per_mol": 361, "total_intensity_km_per_mol": 909, "highest_polar_longitudinal_frequency_cm-1": 369, "lines": [{"frequency_cm-1": 63, "symmetry": "E (⊥ c)", "relative_intensity": 0, "raman_active": true, "kinetic_energy": "Se 58%, In 39%"}, {"frequency_cm-1": 80, "symmetry": "B2 (∥ c)", "relative_intensity": 6, "raman_active": true, "kinetic_energy": "Se 66%, In 28%"}, {"frequency_cm-1": 84, "symmetry": "E (⊥ c)", "relative_intensity": 3, "raman_active": true, "kinetic_energy": "Se 65%, In 32%"}, {"frequency_cm-1": 90, "symmetry": "B1", "relative_intensity": null, "raman_active": true, "kinetic_energy": "In 52%, Se 44%"}, {"frequency_cm-1": 125, "symmetry": "A2", "relative_intensity": null, "raman_active": false, "kinetic_energy": "Se 100%"}, {"frequency_cm-1": 162, "symmetry": "A1", "relative_intensity": null, "raman_active": true, "kinetic_energy": "Se 100%"}, {"frequency_cm-1": 192, "symmetry": "A2", "relative_intensity": null, "raman_active": false, "kinetic_energy": "Se 100%", "motion": "stretches In–Se"}, {"frequency_cm-1": 202, "symmetry": "E (⊥ c)", "relative_intensity": 51, "raman_active": true, "kinetic_energy": "In 53%, Se 46%", "motion": "stretches In–Se"}, {"frequency_cm-1": 206, "symmetry": "B1", "relative_intensity": null, "raman_active": true, "kinetic_energy": "Se 53%, In 47%", "motion": "stretches In–Se"}, {"frequency_cm-1": 206, "symmetry": "B2 (∥ c)", "relative_intensity": 35, "raman_active": true, "kinetic_energy": "Se 69%, In 31%", "motion": "stretches In–Se"}, {"frequency_cm-1": 211, "symmetry": "E (⊥ c)", "relative_intensity": 11, "raman_active": true, "kinetic_energy": "Se 65%, In 35%", "motion": "stretches In–Se"}, {"frequency_cm-1": 335, "symmetry": "E (⊥ c)", "relative_intensity": 8, "raman_active": true, "kinetic_energy": "Li 96%", "motion": "stretches Li–Se"}, {"frequency_cm-1": 340, "symmetry": "E (⊥ c)", "relative_intensity": 100, "raman_active": true, "kinetic_energy": "Li 94%", "motion": "stretches Li–Se"}, {"frequency_cm-1": 344, "symmetry": "B2 (∥ c)", "relative_intensity": 38, "raman_active": true, "kinetic_energy": "Li 91%", "motion": "stretches Li–Se"}, {"frequency_cm-1": 359, "symmetry": "B1", "relative_intensity": null, "raman_active": true, "kinetic_energy": "Li 96%", "motion": "stretches Li–Se"}]}, "ground_state": {"method": "r²SCAN+rVV10", "program": "dft", "energy_above_hull_meV_per_atom": 0, "magnetic_order": "none"}, "notes_on_the_results": {"notes": ["The Born charges, as means over directions and each element's atoms, are 1.00 for Li, 2.74 for In and −1.87 for Se. A line's dipole needn't follow from the mean Born charges, since their principal values run from −2.40 to −1.54 for Se."]}, "run_times": {"this_property": ["r²SCAN+rVV10 finite-difference Γ-point phonons with their ground state (8 atoms, 75 k-points): 32 s on 16 vCPUs (AMD EPYC).", "r²SCAN DFPT permittivity and Born charges with their ground state (8 atoms, 75 k-points, further k-points of its own for the field's response): 53 s on 4 vCPUs (AMD EPYC).", "Together these used 12 vCPU-minutes."]}}